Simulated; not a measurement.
{"formula": "AgCd2GaS4", "space_group": "Pmn2_1", "property": "point defect", "of": {"defect": "Li on Cd's site"}, "method": {"name": "r²SCAN supercell at one k-point, searched from several starting structures in PBEsol, corrected for its size, and set against HSE06's band edges", "program": "VASP 6.6.1, with our DFT code for the band edges and the permittivity, and pydefect 0.10.1 for the correction", "known_error": "Twenty-four acceptors' levels were 0.26 eV from measured ones on average, and mostly too deep; formation energies were 0.5 eV off for Schottky and Frenkel pairs, nearly all in halides, and a like calculation of neutral oxygen vacancies was 0.8 eV off."}, "notes": ["Charges from +1 to −1 were calculated, in a supercell of 48 atoms whose images lie 9.6 Å apart. There, at one mean-value k-point, away from Γ, VASP relaxed eight defect structures with PBEsol, and then, with r²SCAN, the best at each charge that the defect held. A relaxation stops, often at its first step in the second functional, once it is predicted to gain under 4 meV more in the first or 8 meV in the second, and that gain is counted. One that runs out of steps may have up to 50 meV left. The size correction (after Kumagai and Oba) uses a static permittivity of 8.8 to 9.2 by axis.", "The remaining notes are on the crystal's structure and ground state.", "r²SCAN puts Cu's and Ag's filled d levels too high, so such a compound's gap is typically 0.6 to 1.1 eV too narrow, and can close."], "caution": "Some of these results are doubtful; see the notes after them.", "structure": {"cell": {"a": 8.178, "b": 6.926, "c": 6.631}, "sites": [["Ag", "2a", 0, 0.1596, 0], ["Cd", "4b", 0.2472, 0.3239, 0.496], ["Ga", "2a", 0, 0.8228, 0.4998], ["S", "2a", 0, 0.1338, 0.6146], ["S", "2a", 0, 0.8201, 0.1557], ["S", "4b", 0.2324, 0.6749, 0.6125]], "relaxed_in": "r²SCAN", "starting_structure": "a measured one from the Crystallography Open Database"}, "values": {"host_band_gap_eV": 2.22, "stable_charges": [0, -1], "transition_levels": [{"charges": "0/-1", "above_valence_band_eV": 0.49, "below_conduction_band_eV": 1.73}], "formation_energy_with_fermi_level_at_valence_band_top_eV": {"+1": 1.27, "0": 0.87, "-1": 1.36}, "formation_energy_with_fermi_level_in_mid_gap_eV": 0.25, "growth_for_these_energies": {"favours_the_defect": "most", "chemical_potentials_from_elements_at_0_K_eV": {"Li": -2.4, "Cd": -1.58}, "in_equilibrium_with": ["solid CdS from the Materials Project", "solid AgS₂ (structure by analogy)", "solid Ag₂S from the Materials Project", "solid LiAgGa₂S₄ from OQMD"]}, "unpaired_electrons": {"0": 1, "-1": 0}}, "ground_state": {"method": "r²SCAN", "program": "our DFT code", "energy_above_hull_meV_per_atom": 0, "magnetic_order": "none"}, "notes_on_the_results": {"notes": ["Aligned by the mean electrostatic potential, HSE06's valence-band top lies 0.45 eV below r²SCAN's, and its conduction-band bottom 0.21 eV above r²SCAN's, whose gap is 1.57 eV with the supercell's settings. Unless it is said below, a deep level stays put while those edges move, so its depth changes by that edge's shift.", "No positive state was found to be stable in the gap (though the crossing (+1/0) lies only 0.40 eV inside the valence band).", "At a charge of −1, it has 4 S at 2.43 to 2.47 Å, where Cd had 4 S at 2.53 to 2.55 Å. At a charge of 0, with one unpaired electron, it has 4 S at 2.45 to 2.49 Å, where Cd had 4 S at 2.53 to 2.55 Å.", "At a charge of +1 it or the atoms near it can rearrange, but the best such structure that was found misses being stable by 0.40 eV where it comes nearest: it has 4 S at 2.34 to 2.44 Å, where Cd had 4 S at 2.53 to 2.55 Å, and lies 0.4 Å off the site, and 2 S atoms have moved 1.0 to 1.1 Å off their sites.", "The following capture's numbers are only for information, and aren't settled, since its level may in truth be shallow. At a charge of 0 the defect can capture an electron from the conduction-band bottom, which frees 1.73 eV. The atoms then move, by 1.0 amu^½ Å in mass-weighted distance, and give 0.11 eV to phonons, so the emission peaks at 1.62 eV. Of that relaxation, 0.09 eV is the correction for the cell's size, mostly for the ions' polarisation beyond it. The motion and its forces are only those within the cell. They relax too little within the cell for the phonons' energy to be told from noise, but by a classical estimate the band is 0.18 eV wide at half its height at 300 K. As it came, that energy is 28 meV, for a Huang–Rhys factor of 4.0, which is only for information. The two states' parabolas cross 5.8 eV up, which is the classical barrier to capture without light. Any error in HSE06's gap passes into these energies.", "With the Fermi level less than 0.86 eV below the conduction-band bottom its energy is below zero, so it would form until it had pushed the Fermi level back.", "The depth of the level (0/−1) is nearly all the valence-band top's move to HSE06's and the size correction, so it may in truth be shallow. Only the nearest neighbours are listed, so longer bonds may be left out."]}, "run_times": {"this_property": ["Our DFT code, r²SCAN single point (16 atoms, 36 k-points): 11 s on 4 vCPUs (AMD EPYC).", "Our DFT code, HSE06 single point (16 atoms, 36 k-points): 1.9 min on 16 vCPUs (AMD EPYC).", "Our DFT code, r²SCAN single point with band energies (16 atoms, 54 k-points, bands at 4 k-points): 26 s on 4 vCPUs (AMD EPYC).", "Our DFT code, r²SCAN DFPT Γ-point phonons, permittivity and Born charges with their ground state (16 atoms, 48 k-points, 180-point k-mesh for the density and further k-points of its own for the field's response): 3.2 min on 16 vCPUs (AMD EPYC).", "pydefect, finite-size charge corrections, 14 runs: 2 to 5 s each on 4 vCPUs (AMD EPYC), summing to 37 s.", "Its runs, timed or not, include those on the perfect crystal, and any on an element, but not those behind its hull of competing phases."]}}